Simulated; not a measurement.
{"formula": "ScNi2", "space_group": "Fd-3m", "property": "relaxed structure and ground state", "method": {"name": "PBE0", "program": "dft", "in_general": "The crystal is relaxed with density functional theory in a plane-wave PAW code, using PBE0, a hybrid functional with a quarter of exact exchange, with spin. DFT starts from a learned potential's guess (PET-MAD or PET-OMat) where that lies near the starting structure, and from the starting structure too where the guess goes far. A few collinear magnetic orders are tried wherever a moment survives, and the relaxation keeps the starting symmetry unless such an order lowers it. All this is at 0 K, for perfectly ordered crystals, without zero-point energy, spin–orbit coupling, a Hubbard U or long-range dispersion forces. Here r²SCAN relaxes each crystal first and searches its magnetic orders. PBE0 then relaxes it again on a coarser k-mesh, and its energy is corrected to the usual mesh by the change that r²SCAN shows between the two. In HSE06, where we tested it, that leaves an error of about 2 meV per atom in an insulator, and up to 20 in a metal. Where both functionals give a crystal no moments and a gap of over 0.15 eV, and r²SCAN shows that the coarser mesh displaces its structure, that is corrected in the same way.", "caveats": ["Elemental Ni's magnetic order and energy are in doubt, since its d orbitals have several states. In our tests in HSE06, a ferromagnet of lower symmetry lay 0.05 eV per atom below the cubic one that was compared."]}, "notes": ["PBE0 began from r²SCAN's result, and ran on a coarser k-mesh. Its energy is corrected to the usual mesh by the change that r²SCAN shows between the two, which in a metal leaves it uncertain by 5 to 20 meV per atom.", "Elemental Ni's magnetic order and energy are in doubt, since its d orbitals have several states. In our tests in HSE06, a ferromagnet of lower symmetry lay 0.05 eV per atom below the cubic one that was compared."], "values": {"volume_Å3_per_atom": 13.41, "density_g_per_cm3": 6.7, "formation_energy_eV_per_atom": -0.4, "band_gap_eV": 0.0, "magnetic_order": "none"}, "structure": {"origin_choice": 2, "cell": {"a": 6.853}, "sites": [["Sc", "8a", 0.125, 0.125, 0.125], ["Ni", "16d", 0.5, 0.5, 0.5]], "relaxed_in": "PBE0", "starting_structure": "a measured one from the Crystallography Open Database", "before_relaxation": {"space_group": "Fd-3m", "origin_choice": 2, "cell": {"a": 6.906}, "sites": [["Sc", "8a", 0.125, 0.125, 0.125], ["Ni", "16d", 0.5, 0.5, 0.5]]}}, "measured": ["Measured at an unlisted temperature: a = 6.906 Å (Izvestiya Akademii Nauk SSSR, Metally, page 203, 1984; COD 1522484). The relaxed volume is 2.3% smaller."], "notes_on_the_results": {"notes": ["Relaxed ScNi₂: space group Fd-3m, 6 atoms in the primitive cell, 13.41 Å³ per atom, 6.70 g/cm³", "Neighbours: Sc has 12 Ni at 2.84 Å and 4 Sc at 2.97 Å. Ni has 6 Ni at 2.42 Å and 6 Sc at 2.84 Å [icosahedron].", "Formation energy: −0.400 eV per atom, from hcp Sc (space group P6_3/mmc, ferromagnetic in the lowest state that our search found in PBE0, unlike the real metal) and fcc Ni (space group Fm-3m, antiferromagnetic in the lowest state that our search found in PBE0, unlike the real metal).", "Magnetism: no moments. No lower state with moments came from a search in r²SCAN, or from a start with high spins in PBE0.", "r²SCAN had relaxed the crystal to 13.38 Å³ per atom.", "Band gap (PBE0): none, so it is a metal."]}, "run_times": {"this_calculation": ["r²SCAN single point, 7 runs (6 atoms): from 3 s (5×5×5 k-mesh) to 5 s (10×10×10 k-mesh) on 4 vCPUs (AMD EPYC), summing to 30 s.", "r²SCAN relaxation, 2 runs (6 atoms, 8×8×8 k-mesh, spin-polarised, 4 steps): 9 to 10 s each on 4 vCPUs (AMD EPYC).", "PBE0 single point, 3 runs (6 atoms, 5×5×5 k-mesh): from 15 s to 71 s (spin-polarised) on 16 vCPUs (AMD EPYC), summing to 1.9 min.", "PBE0 relaxation (6 atoms, 5×5×5 k-mesh, 3 steps): 25 s on 16 vCPUs (AMD EPYC).", "Together these used 40 vCPU-minutes."]}}